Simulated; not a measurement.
{"formula": "HgBr", "space_group": "I4/mmm", "property": "effective masses", "method": {"name": "r²SCAN+rVV10 without spin–orbit coupling or phonons, as the bare bands' conductivity masses, averaged over each edge's carriers at 300 K", "program": "The DFT code and BoltzTraP2 26.3.1", "known_error": "We have no test on crystals of molecules, whose masses depend strongly on the functional, and whose real carriers often hop as small polarons."}, "notes": ["A carrier's mass is the harmonic mean over directions.", "The distance to the next band is the least at one k-point, among the states within 0.1 eV of the edge.", "Coordinates of k are in the reciprocal axes of the conventional cell.", "The remaining notes are on the crystal's structure and ground state.", "In a crystal of molecules, the gap in r²SCAN+rVV10 was typically 35 to 45% narrower than by G₀W₀ in our tests."], "structure": {"cell": {"a": 4.605, "c": 11.262}, "sites": [["Hg", "4e", 0, 0, 0.1144], ["Br", "4e", 0, 0, 0.344]], "relaxed_in": "r²SCAN+rVV10", "starting_structure": "a measured one from the Crystallography Open Database"}, "values": {"electron_mass_mₑ": 0.36, "electron_masses_by_direction_mₑ": {"in the ab plane": 0.86, "along c": 0.16}, "electron_density_of_states_mass_mₑ": 0.78, "effective_density_of_conduction_states_at_300_K_per_cm3": 1.7e+19, "conduction_bottom_at": "near k = (0, 0, 0.61)", "distance_to_the_next_conduction_band_eV": 4.1, "hole_mass_mₑ": 0.87, "hole_masses_by_direction_mₑ": {"in the ab plane": 0.62, "along c": 4.7}, "hole_density_of_states_mass_mₑ": 3.8, "effective_density_of_valence_states_at_300_K_per_cm3": 1.9e+20, "valence_top_at": "near k = (0.42, 0, 0)", "distance_to_the_next_valence_band_eV": 0.5}, "ground_state": {"method": "r²SCAN+rVV10", "program": "dft", "energy_above_hull_meV_per_atom": 0, "magnetic_order": "none"}, "run_times": {"this_property": ["r²SCAN+rVV10 single point with band energies, 7 runs (4 atoms, 75 k-points): from 4 s (bands at 2 k-points) to 23 s (bands at 273 k-points) on 4 vCPUs (Intel Xeon), summing to 94 s.", "BoltzTraP2, band interpolation and Boltzmann transport (4 atoms, 2 bands, 709 irreducible k-points): 33 s on 4 vCPUs (Intel Xeon).", "Together these used 8.5 vCPU-minutes."]}}